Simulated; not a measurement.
{"formula": "CaSc2Zn3", "space_group": "P4/mmm", "property": "Bader charges", "method": {"name": "r²SCAN, with Bader's analysis of the density", "program": "our DFT code", "known_error": "In our tests on over 100 crystals, our DFT code's and VASP's mean charges of an element differed by 0.01 e in the median, and by about 0.3 e at most, in perchlorates, where our DFT code's match a calculation with all the electrons."}, "notes": ["A Bader charge is not an oxidation state: in a salt it's usually smaller, and in an alloy it also counts how the atoms share the space.", "Our own script averages the atoms' charges, and gives any maximum of the density on a bond between two like atoms of a non-metal or metalloid to those atoms.", "Electrons between the atoms, as in an electride, count as an atom's unless the density has a maximum there."], "values": {"mean_charges_e": {"Ca": 1.28, "Sc": 1.44, "Zn": -1.39}, "mean_basin_volumes_Å3": {"Ca": 15.0, "Sc": 12.6, "Zn": 26.9}}, "structure": {"cell": {"a": 3.423, "c": 10.317}, "sites": [["Ca", "1a", 0, 0, 0], ["Sc", "2g", 0, 0, 0.3422], ["Zn", "1d", 0.5, 0.5, 0.5], ["Zn", "2h", 0.5, 0.5, 0.1974]], "relaxed_in": "r²SCAN", "starting_structure": "a calculated one from the Alexandria database"}, "ground_state": {"method": "r²SCAN", "program": "our DFT code", "energy_above_hull_meV_per_atom": 14, "magnetic_order": "none"}, "run_times": {"this_property": ["Our DFT code, r²SCAN single point with Bader charges (6 atoms, 726 k-points): 13 s on 4 vCPUs (AMD EPYC)."]}}